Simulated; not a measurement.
{"formula": "RbAgAl2Br8", "space_group": "P-3", "property": "band gap", "method": {"name": "HSE06, without phonons or spin–orbit coupling, but for the values that name the coupling", "program": "dft"}, "values": {"band_gap_eV": 4.45, "gap_type": "indirect", "valence_top_at": "M", "conduction_bottom_at": "Γ", "least_direct_gap_eV": 4.55, "least_direct_gap_at": "Γ", "band_gap_with_spin_orbit_eV": 4.43}, "structure": {"cell": {"a": 6.674, "c": 9.623}, "sites": [["Rb", "1a", 0, 0, 0], ["Ag", "1b", 0, 0, 0.5], ["Al", "2d", "1/3", "2/3", 0.248], ["Br", "2d", "1/3", "2/3", 0.0085], ["Br", "6g", -0.0002, 0.3398, 0.3212]], "relaxed_in": "r²SCAN+rVV10", "starting_structure": "a calculated one from the Alexandria database"}, "ground_state": {"method": "r²SCAN+rVV10", "program": "dft", "energy_above_hull_meV_per_atom": 0, "band_gap_eV": 3.66, "magnetic_order": "none"}, "notes_on_the_results": {"notes": ["The gap with spin–orbit coupling is HSE06's, less the 0.02 eV that the coupling takes from the gap in r²SCAN on this structure."], "on_the_method": {"known_error": "In our tests on ten ionic halides to which it gave 4 to 6 eV, HSE06 was 1.1 to 2.6 eV narrower than the measured band gap."}}, "run_times": {"this_property": ["HSE06 single point with band energies (12 atoms, 18 k-points, bands at 2 k-points): 15 s on 16 vCPUs (Intel Xeon).", "r²SCAN single point, 2 runs (12 atoms): 8 s (24 k-points) and 18 s (150 k-points) on 4 vCPUs (Intel Xeon).", "r²SCAN single point with band energies, 2 runs (12 atoms, 24 k-points): 9 s (bands at 31 k-points) and 10 s (bands at 10 k-points) on 4 vCPUs (Intel Xeon).", "r²SCAN+SOC single point with band energies (12 atoms, 24 k-points, with a search for the band edges over many further k-points): 17 s on 16 vCPUs (Intel Xeon).", "Together these used 12 vCPU-minutes.", "Of these, the runs added for a study of the band edges with spin–orbit coupling (methods run: r²SCAN, r²SCAN+SOC) used 7.5 vCPU-minutes.", "A calculation may also rest on runs that weren't added for it."]}}